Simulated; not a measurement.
{"formula": "RbAg2SbS4", "space_group": "P3_221", "property": "the gap in a hybrid whose share of exact exchange follows the crystal's screening", "method": {"name": "a dielectric-dependent hybrid, starting from the crystal as relaxed in r²SCAN+rVV10", "program": "dft", "run_in": "DD-r²SCANH with spin–orbit coupling", "in_general": "DD-r²SCANH is r²SCAN with a share 1/ε∞ of exact exchange at every range. Elements beyond Ni bring spin–orbit coupling, except beside some lanthanides. Zero-point motion, narrowing wide gaps by up to 1 eV, is omitted. Allowing for both, over 39 solids (Riemelmoser et al., 2026, Nat. Commun. 17, 8323) its mean error was 0.1 eV for gaps under 4.5 eV and 0.4 above. HSE06 rivals it only below 2 eV. The DFT code gives the permittivity and the levels, and our own scripts find the band edges among them.", "caveats": ["This hybrid has no fitted number, but its authors chose r²SCAN as its base by agreement with measured band gaps, and this crystal may have been among those compared."]}, "structure": {"cell": {"a": 6.617, "c": 16.616}, "sites": [["Rb", "3a", 0.4462, 0, "2/3"], ["Ag", "6c", 0.0952, 0.3912, 0.5719], ["Sb", "3b", 0.2795, 0, "1/6"], ["S", "6c", 0.0189, 0.4969, 0.948], ["S", "6c", 0.0948, 0.7605, 0.5071]], "relaxed_in": "r²SCAN+rVV10", "starting_structure": "a measured one from the Crystallography Open Database"}, "values": {"band_gap_by_DD-r²SCANH_in_eV": 2.11, "excess_of_the_least_direct_gap_over_the_band_gap_by_DD-r²SCANH_in_eV": 0.12, "electronic_permittivity_by_r²SCAN": 5.89}, "notes_on_the_results": {"notes": ["The DFT code calculated the crystal as relaxed in r²SCAN+rVV10, with no atom moved, in the dielectric-dependent hybrid DD-r²SCANH, which here is r²SCAN with 17.0% exact exchange at every range.", "That share is the inverse of the electronic permittivity, which by perturbation theory in r²SCAN is 5.89, the mean of the principal values 5.73, 5.98 and 5.98.", "Band gap in DD-r²SCANH, with spin–orbit coupling: 2.11 eV, indirect, from A to Γ. At their nearest, the two edges' k-points lie 0.19 Å⁻¹ apart. The least direct gap is 2.23 eV, at a point near k = (0, 0, 0.09). Without the coupling the band gap is the same. The change that the coupling makes was found on a coarser k-mesh. Here k is in the reciprocal axes of the conventional cell."]}, "run_times": {"this_calculation": ["r²SCAN DFPT permittivity and Born charges with their ground state (24 atoms, 50 k-points, further k-points of its own for the field's response): 78 s on 16 vCPUs (AMD EPYC).", "r²SCAN-based global hybrid single point with band energies (24 atoms, 36 k-points, bands at 4 k-points): 2.6 min on 32 vCPUs (AMD EPYC).", "r²SCAN-based global hybrid single point with band energies (24 atoms, 9 k-points, bands at 5 k-points): 1.8 min on 16 vCPUs (AMD EPYC).", "r²SCAN+SOC single point with band energies (24 atoms, 9 k-points, with a search for the band edges over many further k-points): 22 s on 16 vCPUs (Intel Xeon).", "r²SCAN-based global hybrid+SOC single point with band energies (24 atoms, 9 k-points, bands at 2 k-points): 3.8 min on 32 vCPUs (AMD EPYC).", "Together these used 4.3 vCPU-hours."]}}